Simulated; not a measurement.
{"formula": "ZrGeTe4", "space_group": "Cmc2_1", "property": "the gap in a hybrid that is tuned to an exact condition in this crystal", "method": {"name": "an optimally tuned hybrid, starting from the crystal as relaxed in r²SCAN+rVV10", "program": "Our DFT code; Quantum ESPRESSO 7.5 and the patched development version 8.0dev_s227 for the tuning; Wannier90 4.0.3", "run_in": "an optimally tuned hybrid", "in_general": "It is a PBE-based variant of Wing et al.'s hybrid (arXiv:2012.03278). Exact exchange has a share 1/ε∞ at long range. At short range it is tuned until removing an electron from a valence Wannier function costs its level's depth. Elements beyond Ni bring spin–orbit coupling. On 16 simple solids' measured cells, ours missed measured gaps by 0.13 eV on average, 0.4 at worst, allowing for omitted zero-point motion. Quantum ESPRESSO gives the energies, Wannier90 the function, pydefect the images' term and our DFT code the bands. Our own scripts find the share and the function's level and spread, and take spin–orbit coupling and off-mesh edges from a simpler hybrid."}, "notes": ["The crystal as relaxed in r²SCAN+rVV10 was calculated, with no atom moved, in a hybrid based on PBE whose share of exact exchange changes smoothly with the distance between electrons, from one value to another, and is half-way at 1.3 Å. That distance, set by a range parameter of 0.2 per bohr, is held fixed. Quantum ESPRESSO and Wannier90 tuned the share, and our DFT code gave the bands.", "The share at short range was tuned on a Wannier function of the topmost isolated valence bands (11 per formula unit), the one whose mean level was highest in a first trial. Its centre is at Te, and its spread is 3.81 Å²."], "caution": "Some of these results are doubtful; see the notes after them.", "values": {"band_gap_by_the_optimally_tuned_hybrid_in_eV": null, "excess_of_the_least_direct_gap_over_the_band_gap_by_the_optimally_tuned_hybrid_in_eV": null, "tuned_share_of_exact_exchange_at_short_range_in_%": 23.1, "spread_of_the_Wannier_function_that_it's_tuned_on_in_Å²": 3.81}, "structure": {"cell": {"a": 4.007, "b": 16.194, "c": 11.078}, "sites": [["Zr", "4a", 0, 0.1529, 0], ["Ge", "4a", 0, 0.2716, 0.1911], ["Te", "4a", 0, 0.1208, 0.7264], ["Te", "4a", 0, 0.2217, 0.4233], ["Te", "4a", 0, 0.3994, 0.6859], ["Te", "4a", 0, 0.4815, 0.4698]], "relaxed_in": "r²SCAN+rVV10", "starting_structure": "a measured one from the Crystallography Open Database"}, "notes_on_the_results": {"notes": ["At long range the share is 7.4%, the inverse of the electronic permittivity, which by perturbation theory in r²SCAN is 13.5, the mean of the principal values 10.0, 14.9 and 15.6. One share is a rough description of screening that differs so much by direction.", "In exact theory, taking an electron out of the highest filled level costs just that level's depth. A solid's bands are too spread out to show whether a hybrid obeys this, so it is asked of the function. In a cell of 36 atoms, with 0.15 eV added for the hole's periodic images, taking the electron out cost within 0.01 eV of the depth at a share of 23%, and 0.05 eV less than the depth at a share of 27%. A straight line through those gives the tuned share, 23.1%. An error of a tenth in the images' term would move that by 1.2 points.", "Band gap in the tuned hybrid, without spin–orbit coupling: 0.73 eV, indirect, from the zone-boundary point k = (0, 1, 0) to the zone-boundary point k = (0, 0, 0.5). The least direct gap is 0.84 eV, at the zone-boundary point k = (0, 1, 0). Here k is in the reciprocal axes of the conventional cell.", "The gap with the coupling isn't given. With the coupling, r²SCAN's gap is 0.38 eV, but it may be one between inverted bands, which this hybrid would misjudge. In an ordinary gap the coupling makes about the same change in r²SCAN and in the hybrid, and that couldn't be shown here."]}, "run_times": {"this_calculation": ["Our DFT code, r²SCAN DFPT permittivity and Born charges with their ground state (12 atoms, 120 k-points, further k-points of its own for the field's response): 2.6 min on 16 vCPUs (AMD EPYC).", "pydefect, image-charge correction: 2 s on 4 vCPUs (AMD EPYC).", "Our DFT code, PBE-based global hybrid single point (12 atoms, 81 k-points): 1.7 min on 32 vCPUs (Intel Xeon).", "Our DFT code, PBE-based global hybrid single point with band energies (12 atoms, 81 k-points, bands at 5 k-points): 3.0 min on 32 vCPUs (Intel Xeon).", "Our DFT code, range-separated hybrid single point (12 atoms, 81 k-points): 1.8 min on 32 vCPUs (AMD EPYC).", "Our DFT code, r²SCAN+SOC single point with band energies (12 atoms, 48 k-points, with a search for the band edges over many further k-points): 29 s on 16 vCPUs (AMD EPYC)."]}}